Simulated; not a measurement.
{"formula": "SrCuZrS3", "space_group": "Cmcm", "property": "orbital make-up of the electronic states", "method": {"name": "r²SCAN, with Löwdin's projections of the states", "program": "our DFT code", "known_error": "In our tests on 61 crystals, our DFT code and VASP agreed within 0.05 eV on a centre and 1 point on a share nine times in ten, but another choice of orbitals often changes a share by 10 to 60% of itself, and typically moves a centre by 0.1 eV, or by 0.3 for an early metal's d and 0.7 for a metal's p."}, "notes": ["Our DFT code projects the states on free atoms' orbitals, made orthogonal by Löwdin's method, and our own script averages over energy, so counts and shares are approximate.", "A shell's centre is the mean energy of the middle 80% of its filled states, over all its element's atoms, and its marks are the means around their 10% and 90% points. Its count includes its share of the bonds, so a formally empty shell has one too.", "Energies are from the Fermi level, and states are counted down to −12 eV, or −17 for Zr 4d and S 3p. A shell may have gaps between its marks, so its centre is a mean and needn't be a level. Weight in a distant band can pull a mark far out, and the centre too.", "Densities of states are of both spins, and are converged to about 5%, except beside narrow peaks and in dips. Those at the Fermi level are averaged over about 0.1 eV, so beside a steep edge they take in its tail.", "The rest of the states lies in shells that aren't named, such as most elements' outer s, or in no orbital, as between the atoms. Most metals' empty p shells aren't projected on, so their neighbours' counts and shares take in part of that weight.", "The empty d shell of Sr is projected on for the shares, and not for the counts.", "The d shell of Sr is wide enough to take in part of the neighbours' states, so its weight at the Fermi level can be too high."], "caution": "The crystal's structure or ground state is in some doubt; see the notes after the results.", "structure": {"cell": {"a": 3.787, "b": 13.066, "c": 9.789}, "sites": [["Sr", "4c", 0, 0.2462, 0.25], ["Cu", "4c", 0, 0.5277, 0.25], ["Zr", "4a", 0, 0, 0], ["S", "4c", 0, 0.9242, 0.25], ["S", "8f", 0, 0.3667, 0.5625]], "relaxed_in": "r²SCAN", "starting_structure": "a calculated one from the Alexandria database"}, "values": {"filled_shells": {"Cu 3d": {"electrons_per_atom": 9.7, "centre_eV": -4.03, "lower_mark_eV": -5.7, "upper_mark_eV": -2.6}, "Zr 4d": {"electrons_per_atom": 2.9, "centre_eV": null, "lower_mark_eV": null, "upper_mark_eV": -0.2}, "S 3p": {"electrons_per_atom": 5.0, "centre_eV": -5.04, "lower_mark_eV": -6.7, "upper_mark_eV": -2.8}}, "states_at_the_fermi_level_per_eV_per_atom": 0.34, "mean_states_per_eV_per_atom_in_ranges_from_the_fermi_level": {"−1.5 to 0 eV": 0.11, "−0.3 to 0 eV": 0.33, "0 to 0.3 eV": 0.24, "0 to 1.5 eV": 0.53}, "shares_at_the_fermi_level_percent": {"Zr 4d": 73, "S 3p": 13, "Sr 4d": 5, "Cu 3d": 3, "the rest": 7}, "states_at_the_fermi_level_per_eV_per_atom_of_its_element": {"Sr 4d": 0.11, "Cu 3d": 0.057, "Zr 4d": 1.48, "S 3p": 0.086}}, "ground_state": {"method": "r²SCAN", "program": "our DFT code", "energy_above_hull_meV_per_atom": 105, "magnetic_order": "ferromagnetic", "kind_of_order_is_decided_in_this_method": false}, "notes_on_the_results": {"notes": ["Part of Zr 4d lies far down, among the s bands, which pull its lower mark down to −10.5 eV, and can pull its centre too, which comes out at −4.12 eV, so neither is given as a value.", "Within 1.5 eV of the Fermi level the density of states, per eV and atom and averaged over about 0.1 eV, is highest (0.98) at +0.50 eV. It stays above half of that from +0.33 to +1.23 eV. Unaveraged, it is under 0.002, as in a gap or a very light band, from about −1.82 to −1.12 eV.", "The remaining notes are on the crystal's structure and ground state.", "The magnetic order is undecided, since the lowest states are too close to rank with confidence. DFT often gives a metal weak moments that the real one lacks, so this one's may not be real."]}, "run_times": {"this_property": ["Our DFT code, r²SCAN single point with density of states, 2 runs (12 atoms, 400 k-points, 2,268-point k-mesh for the density of states, spin-polarised): 2.7 to 3.5 min each on 16 vCPUs (Intel Xeon).", "Of these, the runs added for the analysis of the shells (methods run: r²SCAN) used 44 vCPU-minutes.", "Of these, the runs added for the analysis of the Fermi level (methods run: r²SCAN) used 57 vCPU-minutes.", "A calculation may also rest on runs that weren't added for it."]}}